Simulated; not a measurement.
{"formula": "SrTi2Nb2O6", "space_group": "P4/mmm", "property": "plasma frequency and Fermi velocity", "method": {"name": "r²SCAN+U (U = 1.4 eV on Ti)", "program": "The DFT code and BoltzTraP2 26.3.1", "known_error": "In our tests on 28 metals, its plasma frequencies missed the measured ones by 13% in the median and were mostly too high, most of all in the magnets Fe and FeSn, at 1.7 and 2.6 times the measured."}, "notes": ["BoltzTraP2 interpolated the bands from 13050 irreducible k-points. The sums over the Fermi surface are at 300 K, without spin–orbit coupling. The plasma frequency is Drude's, unscreened. All electrons are taken to have one mean free path λ, which isn't calculated. Correlations that make electrons heavier are left out."], "caution": "The crystal's structure or ground state is in some doubt; see the notes after the results.", "values": {"plasma_frequency_eV": 1.98, "rms_fermi_velocity_1e5_m_per_s": 3.68, "resistivity_times_mean_free_path_1e-16_ohm_m2": 50.4, "lowest_plasma_frequency_eV": 0.95, "highest_plasma_frequency_eV": 2.33, "resistivity_times_mean_free_path_along_best_axis_1e-16_ohm_m2": 38.1, "resistivity_times_mean_free_path_along_worst_axis_1e-16_ohm_m2": 142}, "structure": {"cell": {"a": 4.08, "c": 8.084}, "sites": [["Sr", "1a", 0, 0, 0], ["Ti", "2h", 0.5, 0.5, 0.2365], ["Nb", "2e", 0, 0.5, 0.5], ["O", "1b", 0, 0, 0.5], ["O", "1c", 0.5, 0.5, 0], ["O", "4i", 0, 0.5, 0.2378]], "relaxed_in": "r²SCAN+U (U = 1.4 eV on Ti)", "starting_structure": "a calculated one, made by putting other elements into a structure from the Materials Project or the Crystallography Open Database and relaxing it with the learned potential PET-OMat"}, "ground_state": {"method": "r²SCAN+U", "program": "dft", "energy_above_hull_meV_per_atom": 51, "magnetic_order": "none"}, "notes_on_the_results": {"notes": ["The plasma frequency is 2.33 eV in the ab plane and 0.95 along c, with a root mean square of 1.98. On their own k-mesh, these sums have 0.14 states per eV and atom at the Fermi level.", "The resistivity times λ is 38.1 × 10⁻¹⁶ Ω m² in the ab plane and 142 along c, with a harmonic mean of 50.4.", "The remaining notes are on the crystal's structure and ground state.", "The crystal comes out as a metal with its U, which suits insulators: a U favours moments, and an order of charges or orbitals that would open a gap can be missed."]}, "run_times": {"this_property": ["r²SCAN+U single point with band energies (11 atoms, 648 k-points, bands at 65 k-points): 26 s on 4 vCPUs (AMD EPYC).", "r²SCAN+U single point with band energies, 20 runs (11 atoms, 648 k-points): from 6 s (bands at 160 k-points) to 41 s (bands at 2,175 k-points) on 16 vCPUs, summing to 7.5 min.", "BoltzTraP2, band interpolation and Boltzmann transport, 5 runs (11 atoms, 4 bands): from 2 s (65 irreducible k-points) to 46 s (2,448 irreducible k-points) on 4 vCPUs (AMD EPYC), summing to 59 s.", "BoltzTraP2, band interpolation and Boltzmann transport, 2 runs (11 atoms, 4 bands): 4.0 min (6,460 irreducible k-points) and 17 min (13,050 irreducible k-points) on 32 vCPUs (AMD EPYC).", "Together these used 13 vCPU-hours."]}}